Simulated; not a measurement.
{"formula": "Y2Fe", "space_group": "I4/mmm", "property": "electric field gradients and quadrupole couplings", "method": {"name": "r²SCAN+rVV10", "program": "dft", "known_error": "In our tests on 74 crystals, none a known magnet or with a U, 83 quadrupole couplings lay typically 10% from the measured ones, but small ones can be far off, and in four salts with nearly degenerate d orbitals Fe's Mössbauer splittings were mostly 1.6 to 3 times too large."}, "notes": ["The gradients are for atoms at rest. Vzz is the tensor's principal value of largest size.", "The gradients are those of the magnetic state, whose order, uneven filling of the orbitals or slight distortion can give a site a gradient or an asymmetry that the structure's symmetry forbids. Where it makes a site's atoms differ, the largest is given.", "The remaining notes are on the crystal's structure and ground state.", "r²SCAN puts the magnetic metals Cr, Fe and Co too low in energy beside many of their compounds, so one that has been made can seem unstable, most of all where that element is among its competing phases.", "r²SCAN+rVV10 can give a metal moments that are too large, or that the real one lacks, and can choose the wrong order."], "caution": "Some of these results are doubtful; see the notes after them.", "structure": {"cell": {"a": 3.394, "c": 13.058}, "sites": [["Y", "4e", 0, 0, 0.3668], ["Fe", "2a", 0, 0, 0]], "relaxed_in": "r²SCAN+rVV10", "starting_structure": "a calculated one from the Alexandria database"}, "values": {"sites": {"Y": {"Vzz_1e21_V_per_m2": -3.18, "asymmetry": 0.0}, "Fe": {"Vzz_1e21_V_per_m2": -5.87, "asymmetry": 0.0, "Vzz_axis": "along c"}}}, "ground_state": {"method": "r²SCAN+rVV10", "program": "dft", "energy_above_hull_meV_per_atom": 178, "magnetic_order": "antiferromagnetic", "kind_of_order_is_decided_in_this_method": false}, "notes_on_the_results": {"notes": ["By Löwdin's projections, Fe's d orbitals hold 6.71 electrons, and dxy + dx²−y² − (dxz + dyz)/2 − dz² is −0.43, with z along the axis of Vzz. These counts move charge from anions to cations, so they compare only between sites with like neighbours, and to about 0.03 electron. A positive imbalance makes Vzz more positive, but uneven p orbitals, which aren't counted, often outweigh it.", "At Y, a coarser mesh of k-points may change the gradient by up to a quarter, or by 0.04 × 10²¹ V/m² where it is small.", "The remaining notes are on the crystal's structure and ground state.", "The magnetic order is undecided, since the lowest states are too close to rank with confidence."]}, "run_times": {"this_property": ["r²SCAN+rVV10 single point with electric field gradients, 2 runs (6 atoms, spin-polarised): 1.8 min (1,352 k-points) and 4.2 min (2,592 k-points) on 16 vCPUs (Intel Xeon).", "r²SCAN+rVV10 single point (6 atoms, 1,600 k-points, spin-polarised): 4.2 min on 16 vCPUs (Intel Xeon).", "Together these used 2.7 vCPU-hours."]}}